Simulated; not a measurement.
{"formula": "AgCuMnCl6", "space_group": "C2/c", "property": "electric field gradients and quadrupole couplings", "method": {"name": "r²SCAN+U (U = 3 eV on Cu and 1.7 eV on Mn)", "program": "dft", "known_error": "In our tests on 74 crystals, none a known magnet or with a U, 83 quadrupole couplings lay typically 10% from the measured ones, but small ones can be far off, and in four salts with nearly degenerate d orbitals Fe's Mössbauer splittings were mostly 1.6 to 3 times too large."}, "notes": ["The gradients are for atoms at rest. Vzz is the tensor's principal value of largest size. A coupling is the size of eQVzz/h, for the isotope's tabulated quadrupole moment Q (Stone, IAEA, INDC(NDS)-0833, 2021). A site's number counts its element's sites in the structure's order.", "The gradients are those of the magnetic state, whose order, uneven filling of the orbitals or slight distortion can give a site a gradient or an asymmetry that the structure's symmetry forbids. Where it makes a site's atoms differ, the largest is given. An NQR line leaves out the hyperfine field of that order, which would split it.", "The remaining notes are on the crystal's structure and ground state.", "r²SCAN+U can choose the wrong magnetic order, or give one to a crystal that really has none.", "With a U, an order of the d orbitals can distort a crystal far more than it really does."], "caution": "The crystal's structure or ground state is in some doubt; see the notes after the results.", "values": {"sites": {"Ag": {"Vzz_1e21_V_per_m2": 4.55, "asymmetry": 0.27}, "Cu": {"Vzz_1e21_V_per_m2": -14.8, "asymmetry": 0.0, "Vzz_axis": "at 88° to its shortest bond (to Cl)", "isotope": "63Cu", "quadrupole_coupling_size_MHz": 78.9, "highest_NQR_line_MHz": 39.4}, "Mn": {"Vzz_1e21_V_per_m2": 0.47, "asymmetry": 0.45, "isotope": "55Mn", "quadrupole_coupling_size_MHz": 3.75, "highest_NQR_line_MHz": 1.08}, "Cl1": {"Vzz_1e21_V_per_m2": -13.4, "asymmetry": 0.22, "isotope": "35Cl", "quadrupole_coupling_size_MHz": 26.4, "highest_NQR_line_MHz": 13.3}, "Cl2": {"Vzz_1e21_V_per_m2": 16.6, "asymmetry": 0.55, "isotope": "35Cl", "quadrupole_coupling_size_MHz": 32.8, "highest_NQR_line_MHz": 17.2}, "Cl3": {"Vzz_1e21_V_per_m2": -14.2, "asymmetry": 0.78, "isotope": "35Cl", "quadrupole_coupling_size_MHz": 28.0, "highest_NQR_line_MHz": 15.3}}}, "structure": {"cell": {"a": 6.656, "b": 10.228, "c": 11.779, "beta": 91.37}, "sites": [["Ag", "4a", 0, 0, 0], ["Cu", "4e", 0, 0.3259, 0.25], ["Mn", "4e", 0, 0.665, 0.25], ["Cl", "8f", 0.124, 0.4927, 0.3662], ["Cl", "8f", 0.144, 0.1805, 0.8719], ["Cl", "8f", 0.1603, 0.1732, 0.3618]], "relaxed_in": "r²SCAN+U (U = 3 eV on Cu and 1.7 eV on Mn)", "starting_structure": "a calculated one from the Alexandria database"}, "ground_state": {"method": "r²SCAN+U", "program": "dft", "energy_above_hull_meV_per_atom": 29, "magnetic_order": "ferromagnetic", "kind_of_order_is_decided_in_this_method": false}, "notes_on_the_results": {"notes": ["By Löwdin's projections, Cu's d orbitals hold 9.43 electrons, and dxy + dx²−y² − (dxz + dyz)/2 − dz² is −0.53, with z along the axis of Vzz. These counts move charge from anions to cations, so they compare only between sites with like neighbours, and to about 0.03 electron. A positive imbalance makes Vzz more positive, but uneven p orbitals, which aren't counted, often outweigh it.", "At Ag, Mn, Cl1, Cl2 and Cl3, a coarser mesh of k-points may change the gradient by up to a quarter, or by 0.04 × 10²¹ V/m² where it is small.", "The remaining notes are on the crystal's structure and ground state.", "The crystal's relaxation began in space group P-31c with 18 atoms in the primitive cell, and didn't keep that symmetry.", "The magnetic order is undecided, since the lowest states are too close to rank with confidence.", "The electrons with a U may settle in several states, and this is the lowest that a search found in this cell.", "The crystal comes out as a metal with its U, which suits insulators: a U favours moments, and an order of charges or orbitals that would open a gap can be missed."]}, "run_times": {"this_property": ["r²SCAN+U single point with electric field gradients, 2 runs (18 atoms, spin-polarised): 1.8 min (256 k-points) and 4.5 min (512 k-points) on 16 vCPUs (Intel Xeon).", "r²SCAN+U single point (18 atoms, 256 k-points, spin-polarised): 2.5 min on 16 vCPUs (Intel Xeon).", "Together these used 2.4 vCPU-hours."]}}